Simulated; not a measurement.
{"formula": "FeV2O4", "space_group": "C2/c", "property": "the elastic constants, and the bulk, shear and Young's moduli, in HSE06", "method": {"name": "small strains in HSE06, starting from the crystal as relaxed in HSE06", "program": "dft", "run_in": "HSE06", "as_run": ["The DFT code strained the relaxed crystal in HSE06. Its stresses aren't corrected for its coarse k-mesh, since r²SCAN may not hold this insulator's state."], "by_quantity": ["elastic constant C₁₁, elastic constant C₁₂, elastic constant C₁₃, elastic constant C₃₃, elastic constant C₄₄, elastic constant C₆₆: HSE06; in the listed cell's axes, as a mean over any domains of the calculated I4_1/amd structure"], "in_general": "The crystal is relaxed in HSE06, with D3 dispersion if its ground state is in HSE06+D3 or has layers, chains or molecules, and strained slightly along each independent direction, in its magnetic order. Each cell's atoms are relaxed on a coarse k-mesh, and r²SCAN's change of stress on a fine one corrects for that, except in magnetic, correlated or nearly gapless insulators. The moduli are Hill's means at 0 K. The DFT code relaxes the crystal and each strained cell's atoms, and gives the stresses. Our own scripts combine them and fit the constants."}, "notes": ["The DFT code strained the relaxed crystal in HSE06. Its stresses aren't corrected for its coarse k-mesh, since r²SCAN may not hold this insulator's state."], "values": {"bulk_modulus_in_HSE06_in_GPa": 182, "shear_modulus_in_HSE06_in_GPa": 59, "Young's_modulus_in_HSE06_in_GPa": 161}, "structure": {"cell": {"a": 8.548, "b": 8.184, "c": 6.089, "beta": 134.55}, "sites": [["Fe", "4e", 0, 0.3749, 0.25], ["V", "4a", 0, 0, 0], ["V", "4c", 0.25, 0.25, 0], ["O", "8f", 0.0041, 0.2441, 0.9747], ["O", "8f", 0.2207, 0.006, 0.9602]], "relaxed_in": "HSE06", "starting_structure": "a measured one from the Crystallography Open Database"}, "notes_on_the_results": {"notes": ["Elastic constants in GPa (atoms relaxed under strains of about 1%, x along a and y in the plane of a and b): C₁₁ = 242, C₁₂ = 170, C₁₃ = 167, C₂₂ = 192, C₂₃ = 142, C₃₃ = 286, C₄₄ = 84.6, C₅₅ = 89.4, C₆₆ = 83.4, C₁₅ = 1.4, C₂₅ = 0.6, C₃₅ = −2.1, C₄₆ = 0.1.", "A polycrystal, by Hill's mean: bulk modulus 182 GPa, shear modulus 59.4 GPa, Young's modulus 161 GPa, Poisson's ratio 0.35."]}, "run_times": {"this_calculation": ["HSE06 relaxation in a fixed cell for the elastic constants, 9 runs (14 atoms, 75 k-points, spin-polarised): from 8.2 min (3 steps) to 39 min (7 steps) on 16 vCPUs, summing to 3.7 h."]}}